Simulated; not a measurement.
{"formula": "Y2RuCu", "space_group": "P4/mmm", "property": "relaxed structure and formation energy", "method": {"name": "r²SCAN", "program": "our DFT code", "known_error": "On alloys and other crystals with few anions or none in our tests, it missed measured formation enthalpies by 0.05 eV per atom and volumes by 1.5% on average. Its competing phases and elements may have used one too. Put on one zero, their energies agreed within 0.13 meV per atom in nine of ten, but about one magnetic run in fifty ended in another state."}, "notes": ["A learned potential took the relaxation's first steps, and DFT finished it. No distortion of lower symmetry was looked for, except any that an order of spins or orbitals brings, so the crystal may be unstable against one.", "The hull is built from a list of measured and predicted phases of these elements, in the same method. Most of those were relaxed by a learned potential and then loosely by DFT, which in a few left the potential's cell as it was.", "In our tests the cohesive energies of 22 transition metals missed by 0.4 eV per atom on average, and a compound carries its elements' errors in proportion.", "The states at the Fermi level are averaged over about 0.1 eV.", "The formation energy is relative to hcp Y (ferromagnetic in r²SCAN, unlike the real metal; the moments lower that metal by about 40 meV per Y atom), hcp Ru and fcc Cu."], "structure": {"cell": {"a": 3.416, "c": 6.95}, "sites": [["Y", "2g", 0, 0, 0.2394], ["Ru", "1c", 0.5, 0.5, 0], ["Cu", "1d", 0.5, 0.5, 0.5]], "relaxed_in": "r²SCAN", "before_relaxation": {"source": "a calculated one from the Open Quantum Materials Database", "space_group": "P4/mmm", "cell": {"a": 3.43, "c": 7.01}, "sites": [["Y", "2g", 0, 0, 0.239], ["Ru", "1c", 0.5, 0.5, 0], ["Cu", "1d", 0.5, 0.5, 0.5]]}}, "values": {"formation_energy_eV_per_atom": -0.316, "energy_above_hull_meV_per_atom": 0, "cohesive_energy_eV_per_atom": 4.92, "band_gap_eV": 0.0, "states_at_fermi_level_per_eV_per_atom": 0.67, "unenhanced_sommerfeld_coefficient_mJ_per_K2_per_mol_of_atoms": 1.57, "density_g_per_cm3": 7.01, "volume_Å3_per_atom": 20.27, "magnetic_order": "none", "dimensions_of_bonding": 3, "is_polar": false, "nearest_neighbours_Å": {"Y–Ru": 2.93, "Y–Cu": 3.02}, "neighbours": {"Y": "4 Ru at 2.93 Å, 4 Cu at 3.02 Å and 6 Y (1 at 3.33, 4 at 3.42 and 1 at 3.62 Å)", "Ru": "8 Y at 2.93 Å, 4 Ru at 3.42 Å and 2 Cu at 3.47 Å", "Cu": "8 Y at 3.02 Å, 4 Cu at 3.42 Å and 2 Ru at 3.47 Å"}, "lowest_mixture_of_other_formulas": [{"formula": "Y4Ru3Cu", "space_group": "P4/mmm", "share_of_atoms": 0.476, "formation_energy_eV_per_atom": -0.329, "structure_is_from": "Alexandria"}, {"formula": "YCu2", "space_group": "Imma", "share_of_atoms": 0.286, "formation_energy_eV_per_atom": -0.244, "structure_is_from": "the Materials Project"}, {"formula": "Y7Ru3", "space_group": "Pnma", "share_of_atoms": 0.238, "formation_energy_eV_per_atom": -0.326, "structure_is_by_analogy": true}], "energy_above_that_mixture_meV_per_atom": -12}, "notes_on_the_results": {"notes": ["An estimate puts this formula's other structure higher. It rests on a stored DFT result in VASP's r²SCAN, shifted by a fit to the scale of our DFT code's r²SCAN. Only the shift depends on a structure that a learned potential relaxed. The nearest is in space group Fm-3m, and is estimated to lie about 10 meV per atom higher.", "The relaxed crystal is itself among the listed phases, one from OQMD.", "No lower state came from starting with parallel or opposed spins. The first, coarse run had moments, which died in the relaxation."]}, "run_times": {"relaxation_and_ground_state": ["The learned potential PET-MAD, first guess at the structure, which DFT may not use (4 atoms): 13 s on 4 vCPUs (Intel Xeon).", "Our DFT code, r²SCAN single point, 10 runs: from 7 s (4 atoms, 384 k-points, light settings) to 22 s (8 atoms, 192 k-points, spin-polarised, light settings) on 4 vCPUs (AMD EPYC), summing to 2.0 min.", "Our DFT code, r²SCAN relaxation, 2 runs (4 atoms, 486 k-points, spin-polarised, 5 steps): 18 to 19 s each on 4 vCPUs (AMD EPYC).", "Our DFT code, r²SCAN relaxation (4 atoms, 2,560 k-points, 6 steps): 14 s on 16 vCPUs (AMD EPYC).", "Our DFT code, r²SCAN single point with band energies (4 atoms, 512 k-points, bands at 256 k-points): 13 s on 4 vCPUs (AMD EPYC).", "Together these used 16 vCPU-minutes."]}}